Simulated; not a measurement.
{"formula": "MgAuZn", "space_group": "Cmcm", "property": "orbital make-up of the electronic states", "method": {"name": "r²SCAN, with Löwdin's projections of the states", "program": "our DFT code", "known_error": "In our tests on 61 crystals, our DFT code and VASP agreed within 0.05 eV on a centre and 1 point on a share nine times in ten, but another choice of orbitals often changes a share by 10 to 60% of itself, and typically moves a centre by 0.1 eV, or by 0.3 for an early metal's d and 0.7 for a metal's p."}, "notes": ["Our DFT code projects the states on free atoms' orbitals, made orthogonal by Löwdin's method, and our own script averages over energy, so counts and shares are approximate.", "A shell's centre is the mean energy of the middle 80% of its filled states, over all its element's atoms, and its marks are the means around their 10% and 90% points. Its count includes its share of the bonds, so a formally empty shell has one too.", "In our tests against measurement (in arXiv:1505.05245 and arXiv:2007.11150), r²SCAN put the d states of Zn and Cd 1.6 to 3.2 eV too high.", "Energies are from the Fermi level, and states are counted down to −12 eV, or −17 for Zn 3d. A shell may have gaps between its marks, so its centre is a mean and needn't be a level. Weight in a distant band can pull a mark far out, and the centre too.", "Densities of states are of both spins, and are converged to about 5%, except beside narrow peaks and in dips. Those at the Fermi level are averaged over about 0.1 eV, so beside a steep edge they take in its tail.", "These states are calculated without spin–orbit coupling, which would split Au 5d."], "caution": "Some of these results are doubtful; see the notes after them.", "values": {"filled_shells": {"Au 5d": {"electrons_per_atom": 9.8, "centre_eV": -5.12, "lower_mark_eV": -6.5, "upper_mark_eV": -4.1}, "Zn 3d": {"electrons_per_atom": 10.0, "centre_eV": -7.68, "lower_mark_eV": -8.1, "upper_mark_eV": -6.8}}, "states_at_the_fermi_level_per_eV_per_atom": 0.29, "mean_states_per_eV_per_atom_in_ranges_from_the_fermi_level": {"−1.5 to 0 eV": 0.32, "−0.3 to 0 eV": 0.34, "0 to 0.3 eV": 0.26, "0 to 1.5 eV": 0.21}, "shares_at_the_fermi_level_percent": {"Au 5d": 5, "Zn 3d": 1, "the rest": 95}, "states_at_the_fermi_level_per_eV_per_atom_of_its_element": {"Au 5d": 0.039, "Zn 3d": 0.006}}, "structure": {"cell": {"a": 4.246, "b": 9.502, "c": 5.208}, "sites": [["Mg", "4c", 0, 0.2891, 0.25], ["Au", "4c", 0, 0.5953, 0.25], ["Zn", "4a", 0, 0, 0]], "relaxed_in": "r²SCAN", "starting_structure": "a calculated one from the Alexandria database"}, "ground_state": {"method": "r²SCAN", "program": "our DFT code", "energy_above_hull_meV_per_atom": 0, "magnetic_order": "none"}, "notes_on_the_results": {"notes": ["Within 1.5 eV of the Fermi level the density of states, per eV and atom and averaged over about 0.1 eV, is highest (0.36) at −0.25 eV. Within 1.5 eV of the Fermi level it is lowest (0.18) at +1.25 eV.", "The rest of the states lies in shells that aren't named, such as most elements' outer s, or in no orbital, as between the atoms. At the Fermi level it is so large that the named shells are a poor description. Most metals' empty p shells aren't projected on, so their neighbours' counts and shares take in part of that weight.", "The remaining notes are on the crystal's structure and ground state.", "Learned potentials relaxed some other structures of this formula and put them higher, and DFT didn't calculate them, so one may still be lower."]}, "run_times": {"this_property": ["Our DFT code, r²SCAN single point with density of states (6 atoms, 567 k-points, 3,757-point k-mesh for the density of states): 18 s on 16 vCPUs (AMD EPYC)."]}}